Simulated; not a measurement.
{"formula": "Rb2GeTeSe2", "space_group": "C2/m", "property": "effective masses", "method": {"name": "r²SCAN+rVV10 without spin–orbit coupling or phonons, as the bare bands' conductivity masses, averaged over each edge's carriers at 300 K", "program": "The DFT code and BoltzTraP2 26.3.1", "known_error": "In our tests against HSE06 with spin–orbit coupling, r²SCAN's mean masses were 8% off for the electrons of 12 semiconductors and 13% off for the holes of nine, which were mostly too light."}, "notes": ["A carrier's mass is the harmonic mean over directions.", "The distance to the next band is the least at one k-point, among the states within 0.1 eV of the edge.", "Spin–orbit coupling on its heavy atoms can change the masses markedly.", "Coordinates of k are in the reciprocal axes of the conventional cell.", "The remaining notes are on the crystal's structure and ground state.", "The gap in r²SCAN+rVV10 is typically 20 to 30% too narrow, by our tests."], "values": {"electron_mass_mₑ": 0.97, "electron_masses_by_direction_mₑ": {"along b": 0.82, "at 3° from the normal to the ab plane": 0.89, "at 3° from a": 1.4}, "electron_density_of_states_mass_mₑ": 0.94, "effective_density_of_conduction_states_at_300_K_per_cm3": 2.3e+19, "conduction_bottom_at": "zone-boundary point k = (1, 0, −0.5)", "distance_to_the_next_conduction_band_eV": 0.72, "hole_mass_mₑ": 1.3, "hole_masses_by_direction_mₑ": {"along b": 0.84, "along c": 1.3, "normal to the bc plane": 2.8}, "hole_density_of_states_mass_mₑ": 1.4, "effective_density_of_valence_states_at_300_K_per_cm3": 3.9e+19, "valence_top_at": "zone-boundary point k = (1, 0, 0)", "distance_to_the_next_valence_band_eV": 0.19}, "structure": {"cell": {"a": 13.995, "b": 7.244, "c": 10.255, "beta": 124.62}, "sites": [["Rb", "4i", 0.08, 0, 0.3658], ["Rb", "4i", 0.2823, 0, 0.1549], ["Ge", "4i", 0.3823, 0, 0.8158], ["Te", "4i", 0.3995, 0, 0.5836], ["Se", "4g", 0, 0.2515, 0], ["Se", "4i", 0.2013, 0, 0.7697]], "relaxed_in": "r²SCAN+rVV10", "starting_structure": "a calculated one from the Open Quantum Materials Database"}, "ground_state": {"method": "r²SCAN+rVV10", "program": "dft", "energy_above_hull_meV_per_atom": 5, "magnetic_order": "none"}, "run_times": {"this_property": ["r²SCAN+rVV10 single point with band energies, 5 runs (12 atoms, 30 k-points): from 6 s (bands at 37 k-points) to 43 s (bands at 320 k-points) on 16 vCPUs, summing to 2.0 min.", "BoltzTraP2, band interpolation and Boltzmann transport (12 atoms, 5 bands, 473 irreducible k-points): 3 s on 4 vCPUs (Intel Xeon).", "Together these used 32 vCPU-minutes."]}}